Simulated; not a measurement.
{"formula": "TlBa2FeO5", "space_group": "Cmc2_1", "property": "relaxed structure and formation energy", "method": {"name": "r²SCAN+U (U = 2.5 eV on Fe)", "program": "dft", "known_error": "On oxides and halides with a U in our tests, it missed measured formation enthalpies by 0.03 eV per atom and volumes by 1% on average. Its competing phases and elements may have used any of our builds. Put on one zero, their energies agreed within 0.13 meV per atom in nine of ten, but about one magnetic run in fifty ended in another state."}, "notes": ["A learned potential took the relaxation's first steps, and DFT finished it. No distortion of lower symmetry was looked for, except any that an order of spins or orbitals brings, so the crystal may be unstable against one.", "The values with spin–orbit coupling rest on a further run, with no atom moved and the spins started along c. All the others leave it out.", "The hull is built from a list of measured and predicted phases of these elements, in the same method. Most of those were relaxed by a learned potential and then loosely by DFT, which in a few left the potential's cell as it was.", "The energies of the metals with a U, and of O₂, F₂ and Cl₂, each have a shift that is fitted to measured formation enthalpies.", "A label such as Ba1 counts that element's sites, in the structure's order.", "The formation energy is relative to hcp Tl, bcc Ba, Fe's fitted energy and O₂'s fitted energy.", "Our list of phases has no other structure of this formula, so none was compared.", "Its gap is called direct or indirect in the zone of the magnetic cell, which is twice as large as the crystal's primitive cell and folds its bands.", "In our tests on oxides, the gap in r²SCAN with a U missed measured ones by 0.5 eV on average, and was about as often too wide as too narrow.", "r²SCAN+U can choose the wrong magnetic order, or give one to a crystal that really has none."], "structure": {"cell": {"a": 3.511, "b": 15.579, "c": 10.78}, "sites": [["Tl", "4a", 0, 0.2157, 0], ["Ba", "4a", 0, 0.1115, 0.3383], ["Ba", "4a", 0, 0.1257, 0.7096], ["Fe", "4a", 0, 0.4468, 0.5714], ["O", "4a", 0, 0.0425, -0.0004], ["O", "4a", 0, 0.2913, 0.3652], ["O", "4a", 0, 0.328, 0.6318], ["O", "4a", 0, 0.354, 0.0214], ["O", "4a", 0, 0.4976, 0.726]], "relaxed_in": "r²SCAN+U (U = 2.5 eV on Fe)", "before_relaxation": {"source": "a calculated one from the Alexandria database", "space_group": "Cmc2_1", "cell": {"a": 3.578, "b": 15.662, "c": 11}, "sites": [["Tl", "4a", 0, 0.2139, 0], ["Ba", "4a", 0, 0.1116, 0.3424], ["Ba", "4a", 0, 0.1277, 0.7087], ["Fe", "4a", 0, 0.4472, 0.5771], ["O", "4a", 0, 0.0412, 0.0051], ["O", "4a", 0, 0.2919, 0.3658], ["O", "4a", 0, 0.3279, 0.634], ["O", "4a", 0, 0.3535, 0.0222], ["O", "4a", 0, 0.4986, 0.7293]]}}, "values": {"formation_energy_eV_per_atom": -2.059, "energy_above_hull_meV_per_atom": 49, "band_gap_eV": 1.78, "gap_is_direct": false, "least_direct_gap_eV": 1.79, "density_g_per_cm3": 6.93, "volume_Å3_per_atom": 16.38, "magnetic_order": "antiferromagnetic", "kind_of_order_is_decided_in_this_method": true, "net_moment_μB_per_formula_unit": 0.0, "formation_energy_with_spin_orbit_eV_per_atom": -2.05, "band_gap_with_spin_orbit_eV": 1.78, "dimensions_of_bonding": 3, "is_polar": true, "nearest_neighbours_Å": {"Fe–O": 1.84, "Tl–O": 2.17, "Ba–O": 2.66}, "neighbours": {"Tl": "6 O (5 at 2.17 to 2.36 and 1 at 2.70 Å)", "Ba1": "8 O at 2.70 to 2.99 Å", "Ba2": "9 O (6 at 2.66 to 2.75 and 3 at 3.26 to 3.46 Å)", "Fe": "4 O (1 at 1.84, 2 at 1.93 and 1 at 1.96 Å) [FeO₄, with angles of 96, 102, 109 and 131°]", "O1": "2 Fe at 1.93 Å (131° apart), 1 Tl at 2.70 Å and 3 Ba (1 at 2.96, 1 at 3.38 and 1 at 3.46 Å)", "O2": "2 Tl at 2.28 Å (101° apart) and 3 Ba (2 at 2.75 and 1 at 2.82 Å)", "O3": "1 Fe at 1.96 Å, 2 Tl at 2.36 Å and 3 Ba (2 at 2.99 and 1 at 3.26 Å)", "O4": "1 Tl at 2.17 Å and 4 Ba at 2.70 Å", "O5": "1 Fe at 1.84 Å and 4 Ba (2 at 2.66 and 2 at 2.73 Å)"}, "shortest_distances_of_other_pairs_Å": {"Tl–Fe": 3.18, "Tl–Ba": 3.43, "Ba–Fe": 3.49, "Tl–Tl": 3.51, "Ba–Ba": 3.51, "Fe–Fe": 3.51}, "lowest_mixture_of_other_formulas": [{"formula": "Ba2Fe2O5", "space_group": "P2_1/c", "share_of_atoms": 0.5, "formation_energy_eV_per_atom": -2.365, "structure_is_from": "the Materials Project"}, {"formula": "Tl2Ba2O5", "space_group": "Pnma", "share_of_atoms": 0.5, "formation_energy_eV_per_atom": -1.851, "structure_is_from": "the Materials Project"}], "energy_above_that_mixture_meV_per_atom": 49}, "notes_on_the_results": {"notes": ["Through its 6 O, Tl shares a face with 1 Ba, edges with 2 Tl, 5 Ba and 2 Fe, and corners with 6 Ba. Through its 8 O, Ba1 shares faces with 4 Ba, edges with 3 Tl, 2 Ba and 2 Fe, and corners with 3 Tl, 4 Ba and 2 Fe. Through its 9 O, Ba2 shares faces with 1 Tl and 4 Ba, edges with 2 Tl, 2 Ba and 2 Fe, and corners with 3 Tl, 6 Ba and 3 Fe. Through its 4 O, Fe shares edges with 2 Tl and 4 Ba, and corners with 5 Ba and 2 Fe (Fe–O–Fe 131°).", "The relaxed crystal is itself among the listed phases, one from Alexandria.", "Occupations of the d shells' natural orbitals, out of 1 for each spin, with U = 2.5 eV on Fe: Fe, majority 1.00 × 2, 0.99 × 3 and minority 0.26, 0.23, 0.19, 0.13, 0.11."]}, "run_times": {"relaxation_and_ground_state": ["The learned potential PET-OMat, first guess at the structure, which DFT may not use (18 atoms): 17 s on 4 vCPUs (AMD EPYC).", "r²SCAN+U single point, 8 runs (18 atoms): from 24 s (40 k-points, light settings) to 2.0 min (144 k-points, spin-polarised) on 4 vCPUs, summing to 6.8 min.", "r²SCAN+U single point, 11 runs (spin-polarised): from 9 s (36 atoms, 20 k-points, light settings) to 2.6 min (72 atoms, 36 k-points, light settings) on 16 vCPUs, summing to 9.0 min.", "r²SCAN+U relaxation (18 atoms, 40 k-points, spin-polarised, 6 steps): 51 s on 4 vCPUs (Intel Xeon 6975P-C).", "r²SCAN+U relaxation (36 atoms, 20 k-points, spin-polarised, 7 steps): 64 s on 16 vCPUs (Intel Xeon).", "r²SCAN+U single point with band energies, 3 runs (36 atoms, spin-polarised): from 49 s (12 k-points, bands at 14 k-points) to 4.0 min (72 k-points, bands at 64 k-points) on 16 vCPUs (Intel Xeon), summing to 7.2 min.", "r²SCAN+U+SOC single point with band energies (36 atoms, 12 k-points, bands at 14 k-points): 2.0 min on 16 vCPUs (Intel Xeon).", "Together these used 5.7 vCPU-hours."]}}